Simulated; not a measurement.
{"formula": "Sc3Sb2Te", "space_group": "Immm", "property": "electron–phonon coupling and superconductivity", "method": {"name": "Harmonic phonons and their coupling to the electrons by linear response in r²SCAN, without spin–orbit coupling, and then the isotropic Eliashberg equations, with an assumed μ* of 0.13, the conventional value (arXiv:cond-mat/9604124), which we take at the phonons' root mean square energy", "program": "dft", "known_error": "In our tests on 39 superconductors it gave 0.3 to 5.5 times the measured transition temperature, and typically 1.3 times, on 20 its λ was typically 1.5 times the value inferred from experiment, and a few metals that hardly superconduct, or don't, got transitions of up to 12 K."}, "notes": ["The mesh of phonons stands for a supercell 12 Å wide. The electrons' smearing of 0.4 eV, with which the phonons were calculated, can hide a weak charge-density wave. For the sums over the Fermi surface, the phonons and their coupling were interpolated onto a much denser mesh.", "A transition temperature of zero means that none was found down to 0.1 K."], "caution": "Some of these results are doubtful; see the notes after them.", "values": {"electron_phonon_coupling_lambda": 0.2, "lambda_by_the_element_that_moves": {"Sc": 0.12, "Sb": 0.05, "Te": 0.02}, "three_lowest_branches_share_of_lambda_percent": 13, "most_strongly_coupled_share_of_the_zone_that_gives_half_of_lambda_percent": 40, "superconducting_temperature_K": 0.0, "superconducting_temperature_at_other_mu_star_K": {"0.10": 0, "0.16": 0}, "superconducting_temperature_anisotropic_K": 0.0, "sommerfeld_coefficient_with_phonon_enhancement_mJ_per_K2_per_mol_of_formula_units": 6.3, "states_of_both_spins_at_fermi_level_per_eV_per_atom": 0.37, "plasma_energy_eV": 3.7, "root_mean_square_fermi_speed_1e6_m_per_s": 0.59, "coupling_weighted_logarithmic_mean_phonon_energy_meV": 18, "coupling_weighted_root_mean_square_phonon_energy_meV": 20, "lambda_times_mean_square_phonon_energy_meV2": 82, "phonon_energy_below_which_half_of_lambda_lies_meV": 22, "highest_phonon_energy_meV": 28}, "structure": {"cell": {"a": 4.144, "b": 5.854, "c": 12.445}, "sites": [["Sc", "2a", 0, 0, 0], ["Sc", "4i", 0, 0, 0.3267], ["Sb", "4j", 0.5, 0, 0.1648], ["Te", "2d", 0.5, 0, 0.5]], "relaxed_in": "r²SCAN+rVV10", "starting_structure": "a calculated one from the Alexandria database"}, "ground_state": {"method": "r²SCAN+rVV10", "program": "dft", "energy_above_hull_meV_per_atom": 14, "magnetic_order": "none"}, "notes_on_the_results": {"notes": ["The values aren't for the structure given, but for the one to which it relaxes again in r²SCAN without dispersion forces, where its volume is 1.2% larger.", "With an eighth of the points on the mesh for the Fermi surface, λ comes out 1% lower. The full mesh's density of states is within 3% of the converged one. The phonons' own mesh wasn't refined. The phonons were calculated directly at none of the wavevectors that would double the primitive cell, so an instability there could be missed.", "The remaining notes are on the crystal's structure and ground state.", "The crystal lies 14 meV per atom above another structure of this formula, one built by analogy with a form of Sc₃P₂Te, in space group P6_3/mmc."]}, "run_times": {"this_property": ["r²SCAN single point, 2 runs (6 atoms): 6 s (64 k-points) and 13 s (560 k-points) on 4 vCPUs (Intel Xeon).", "r²SCAN relaxation (6 atoms, 243 k-points, 5 steps): 18 s on 4 vCPUs (AMD EPYC 9R45).", "r²SCAN DFPT electron–phonon coupling with its ground state, Boltzmann resistivity and Eliashberg equations (6 atoms, 243 k-points, 9-point q-mesh, 4,608-point fine k- and q-mesh): 20 min on 60 vCPUs (AMD EPYC).", "Together these used 20 vCPU-hours."]}}